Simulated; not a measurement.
{"formula": "Y2Mg2Co", "space_group": "C2/c", "property": "electric field gradients and quadrupole couplings", "method": {"name": "r²SCAN", "program": "dft", "known_error": "In our tests on 74 crystals, none a known magnet or with a U, 83 quadrupole couplings lay typically 10% from the measured ones, but small ones can be far off, and in four salts with nearly degenerate d orbitals Fe's Mössbauer splittings were mostly 1.6 to 3 times too large."}, "notes": ["The gradients are for atoms at rest. Vzz is the tensor's principal value of largest size. A coupling is the size of eQVzz/h, for the isotope's tabulated quadrupole moment Q (Stone, IAEA, INDC(NDS)-0833, 2021).", "The gradients are those of the magnetic state, whose order, uneven filling of the orbitals or slight distortion can give a site a gradient or an asymmetry that the structure's symmetry forbids. Where it makes a site's atoms differ, the largest is given. An NQR line leaves out the hyperfine field of that order, which would split it.", "The remaining notes are on the crystal's structure and ground state.", "r²SCAN puts the magnetic metals Cr, Fe and Co too low in energy beside many of their compounds, so one that has been made can seem unstable, most of all where that element is among its competing phases.", "r²SCAN can give a metal moments that are too large, or that the real one lacks, and can choose the wrong order."], "caution": "Some of these results are doubtful; see the notes after them.", "structure": {"cell": {"a": 7.901, "b": 12.982, "c": 5.942, "beta": 127.43}, "sites": [["Y", "8f", 0.1827, 0.1621, 0.1635], ["Mg", "8f", 0.1804, 0.4253, 0.2302], ["Co", "4e", 0, 0.0013, 0.25]], "relaxed_in": "r²SCAN", "starting_structure": "a calculated one from the Alexandria database"}, "values": {"sites": {"Y": {"Vzz_1e21_V_per_m2": -4.04, "asymmetry": 0.82}, "Mg": {"Vzz_1e21_V_per_m2": 1.03, "asymmetry": 0.73, "isotope": "25Mg", "quadrupole_coupling_size_MHz": 4.95, "highest_NQR_line_MHz": 1.37}, "Co": {"Vzz_1e21_V_per_m2": -4.0, "asymmetry": 0.69, "Vzz_axis": "at 74° to its shortest bond (to Mg)", "isotope": "59Co", "quadrupole_coupling_size_MHz": 40.6, "highest_NQR_line_MHz": 8.25}}}, "ground_state": {"method": "r²SCAN", "program": "dft", "energy_above_hull_meV_per_atom": 111, "magnetic_order": "antiferromagnetic"}, "notes_on_the_results": {"notes": ["By Löwdin's projections, Co's d orbitals hold 7.99 electrons, and dxy + dx²−y² − (dxz + dyz)/2 − dz² is +0.03, with z along the axis of Vzz. These counts move charge from anions to cations, so they compare only between sites with like neighbours, and to about 0.03 electron. A positive imbalance makes Vzz more positive, but uneven p orbitals, which aren't counted, often outweigh it.", "At Y and Mg, a coarser mesh of k-points may change the gradient by up to a quarter, or by 0.04 × 10²¹ V/m² where it is small.", "Where the asymmetry is near 1, Vzz's sign and axis say little."]}, "run_times": {"this_property": ["r²SCAN single point with electric field gradients, 2 runs (10 atoms, spin-polarised): 5.1 min (825 k-points) and 7.5 min (1,755 k-points) on 16 vCPUs (Intel Xeon).", "r²SCAN single point (10 atoms, 441 k-points, spin-polarised): 2.3 min on 16 vCPUs (AMD EPYC).", "Together these used 4.0 vCPU-hours."]}}